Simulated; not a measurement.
{"formula": "HfTi2N4", "space_group": "Cmcm", "property": "Seebeck coefficient against doping and temperature", "of": {"carriers": "electrons"}, "method": {"name": "Boltzmann equation at a constant relaxation time, on r²SCAN's bands with spin–orbit coupling", "program": "The DFT code and BoltzTraP2 26.3.1", "known_error": "In our tests on six undoped semimetals at 300 K, it had the wrong sign in four, and missed the measured coefficients by 9 to 177 μV/K. In later tests with the DFT code on ScAs and WSi₂, whose bands overlap by over 1 eV, it had the right signs, and missed their small coefficients by up to 7 μV/K. Our only test on a doped crystal whose bands overlap by over 0.1 eV in r²SCAN was Cu₃SbSe₄, which is really a semiconductor, and there it missed measured coefficients by up to 340 μV/K. Our checks add no k-points between the lines that a note describes, so a value can occasionally be off by several times what they show, above all where many bands cross near an edge, as in a supercell."}, "notes": ["Each mass is that of one parabolic band with as many electrons and the same conductivity or Seebeck coefficient. Those are of the electrons alone, and count the undoped crystal's own among them.", "The values without an axis are for grains of all orientations side by side.", "While one sign of carrier conducts, the coefficient depends on how the relaxation time changes with energy, and not on its length. The second set of values has scattering in proportion to the density of states, which in doped crystals missed measurements by more, nearly always falling short, and sometimes had the wrong sign. Among undoped semimetals it had the measured sign in CoSi, NbP, NbAs, TaAs and ScAs, but on r²SCAN's bands not in Fe₂VAl.", "Doping only moves the Fermi level in the static crystal's bands, which is crude at 10²¹ per cm³. Phonon drag and polarons are left out, and whether the crystal can be so doped or so heated isn't calculated."], "caution": "Some of these results are doubtful; see the notes after them.", "values": {"net_doping_per_cm3": [1e+18, 1e+19, 1e+20, 1e+21], "seebeck_coefficient_microvolt_per_K": {"300 K": [2, 2, 1, -18], "600 K": [2, 2, -1, -33], "900 K": [3, 2, -3, -44]}, "seebeck_coefficient_with_scattering_by_density_of_states_microvolt_per_K": {"300 K": [-8, -8, -11, -12], "600 K": [-22, -22, -25, -23], "900 K": [-30, -31, -33, -29]}, "seebeck_coefficient_by_axis_microvolt_per_K": {"a": {"300 K": [-23, -23, -24, -25], "600 K": [-41, -41, -44, -50], "900 K": [-50, -51, -56, -72]}, "b": {"300 K": [-2, -2, -4, -18], "600 K": [-1, -2, -6, -31], "900 K": [7, 6, 0, -38]}, "c": {"300 K": [21, 22, 22, -4], "600 K": [36, 36, 36, 1], "900 K": [44, 44, 43, 8]}}, "conductivity_over_relaxation_time_1e18_per_ohm_m_s": {"300 K": [29, 29, 29, 37], "600 K": [30, 30, 30, 38], "900 K": [32, 32, 32, 40]}, "conductivity_over_relaxation_time_by_axis_1e18_per_ohm_m_s": {"a": {"300 K": [27, 27, 29, 58], "600 K": [29, 30, 31, 59], "900 K": [34, 34, 35, 62]}, "b": {"300 K": [19, 19, 19, 27], "600 K": [20, 20, 20, 27], "900 K": [22, 22, 22, 28]}, "c": {"300 K": [41, 40, 38, 27], "600 K": [41, 40, 39, 28], "900 K": [41, 41, 39, 31]}}, "undoped_seebeck_coefficient_microvolt_per_K": {"300 K": 2, "600 K": 2, "900 K": 3}, "undoped_seebeck_coefficient_with_scattering_by_density_of_states_microvolt_per_K": {"300 K": -8, "600 K": -22, "900 K": -30}, "undoped_seebeck_coefficient_by_axis_microvolt_per_K": {"a": {"300 K": -23, "600 K": -41, "900 K": -50}, "b": {"300 K": -2, "600 K": -1, "900 K": 7}, "c": {"300 K": 21, "600 K": 36, "900 K": 44}}, "undoped_conductivity_over_relaxation_time_1e18_per_ohm_m_s": {"300 K": 29, "600 K": 30, "900 K": 32}, "undoped_conductivity_over_relaxation_time_by_axis_1e18_per_ohm_m_s": {"a": {"300 K": 27, "600 K": 29, "900 K": 34}, "b": {"300 K": 19, "600 K": 20, "900 K": 22}, "c": {"300 K": 41, "600 K": 41, "900 K": 41}}, "undoped_carriers_of_each_sign_per_cm3": {"300 K": 3.6e+20, "600 K": 3.9e+20, "900 K": 4.5e+20}, "fermi_level_above_the_conduction_band_bottom_eV": {"300 K": [0.25, 0.25, 0.27, 0.47], "600 K": [0.25, 0.26, 0.27, 0.46], "900 K": [0.26, 0.26, 0.28, 0.46]}, "conductivity_mass_in_electron_masses": {"300 K": [0.59, 0.59, 0.61, 0.77], "600 K": [0.62, 0.62, 0.63, 0.78], "900 K": [0.66, 0.66, 0.67, 0.79]}, "seebeck_mass_in_electron_masses": {"300 K": [0.61, 0.61, 0.61, 0.68], "600 K": [0.63, 0.63, 0.63, 0.71], "900 K": [0.66, 0.66, 0.66, 0.75]}, "highest_power_factor_over_relaxation_time_1e10_W_per_m_K2_s": {"300 K": 1.3, "600 K": 4.2, "900 K": 7.8}, "doping_at_that_power_factor_per_cm3": {"300 K": 1e+21, "600 K": 1e+21, "900 K": 1e+21}, "seebeck_coefficient_at_that_power_factor_microvolt_per_K": {"300 K": -18, "600 K": -33, "900 K": -44}, "overlap_of_these_bands_eV": 0.44}, "structure": {"cell": {"a": 2.963, "b": 9.745, "c": 9.97}, "sites": [["Hf", "4c", 0, 0.1157, 0.25], ["Ti", "8f", 0, 0.3684, 0.0707], ["N", "4a", 0, 0, 0], ["N", "4c", 0, 0.4595, 0.25], ["N", "8f", 0, 0.2688, 0.6186]], "relaxed_in": "r²SCAN", "starting_structure": "a calculated one from the Alexandria database"}, "ground_state": {"method": "r²SCAN", "program": "dft", "energy_above_hull_meV_per_atom": 27, "magnetic_order": "none"}, "notes_on_the_results": {"notes": ["The undoped crystal's own electrons and holes change the coefficient by 10 μV/K or more up to 10²⁰ per cm³ at 300 K, up to 10²⁰ at 600 K and up to 10²¹ at 900 K, and the second set's often at heavier doping and lower temperature too. Those values, of which some even have their sign reversed, hang on the overlap, and on giving electrons and holes the same relaxation time. r²SCAN can close a real gap. HSE06 gives these bands no gap.", "The bands have an overlap of 0.44 eV, against an overlap of 0.44 eV without spin–orbit coupling. A narrow gap or an overlap can change much with the method, and these results with it.", "Within 0.3 eV of their bottom, the conduction bands have minima at a point near k = (0, 0.73, 0) (2 valleys). Here k is in the reciprocal axes of the conventional cell. Valleys with a barrier of under 15 meV between them count as one. Where two bands cross, the interpolation can make the crossing look like a valley.", "The sums count the calculated bands' states within 1.2 eV of the band edges, with BoltzTraP2's limit on the Fermi function's argument (fd._FD_XMAX) set to 60. For the second set, our script finds the mean squared velocity at each energy in bins of 0.005 meV, on up to eight randomly shifted k-meshes.", "BoltzTraP2 interpolated the bands from 1,297 k-points that symmetry leaves distinct, and misses further points near the edges by about 1 meV. The crystal's lattice planes lie up to 10.0 Å apart, so each k-point near a band edge was put on a line of 12 across the zone, at right angles to those planes. As a check, the sums were repeated with lines of half as many, and with a Fourier series that is smoother from one line to the next, and on a coarser mesh of the interpolated bands, each time with other random shifts. That changes the given tables of Seebeck coefficients and conductivities by 4% or less, with a coefficient's size taken as at least 86 μV/K and at most 500.", "If the real crystal has a gap, even HSE06 may leave it too narrow or closed, since the structure was relaxed without one, which can move the bonds that set it.", "The undoped values hang on the overlap, and the coefficient above all on the assumption that electrons and holes have the same relaxation time. At 300, 600 and 900 K the two sets disagree even in its sign, so the bands alone don't settle it.", "The highest power factor is sought among the dopings of 10¹⁷ to 10²¹ per cm³ that give the coefficient the carriers' own sign, and leave the Fermi level within 0.5 eV of the overlap. At 300, 600 and 900 K it is still rising at one of those limits. At 300, 600 and 900 K its coefficient is under 100 μV/K in size, so the carriers' own conduction of heat would leave a poor thermoelectric.", "The remaining notes are on the crystal's structure and ground state.", "The ground state's bands, in r²SCAN, touch or overlap only slightly, and that functional can close a real gap."]}, "run_times": {"this_property": ["r²SCAN+SOC single point with band energies, 4 runs (14 atoms, 450 k-points): from 41 s (bands at 68 k-points) to 64 s (bands at 250 k-points) on 16 vCPUs (AMD EPYC), summing to 3.4 min.", "r²SCAN+SOC single point with band energies, 4 runs (14 atoms, 450 k-points, bands at 188 k-points): 51 to 99 s each on 16 vCPUs (Intel Xeon), summing to 4.5 min.", "BoltzTraP2, band interpolation and Boltzmann transport, 4 runs (14 atoms, 9 bands): from 48 s to 1.7 min (both of those: 1,297 irreducible k-points) on 4 vCPUs (AMD EPYC), summing to 5.2 min.", "BoltzTraP2, band interpolation and search for valleys (14 atoms, 9 bands, 551 irreducible k-points): 20 s on 4 vCPUs (AMD EPYC).", "Together these used 2.5 vCPU-hours."]}}